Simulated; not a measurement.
{"formula": "K2SrF4", "space_group": "Pbam", "property": "spin–orbit splittings at the band edges", "method": {"name": "r²SCAN with spin–orbit coupling", "program": "dft", "known_error": "In our tests on 11 semiconductors with no atom heavier than tellurium, r²SCAN's split-off energies were typically 5% under the measured ones (in Carrier and Wei, arXiv:cond-mat/0403409), while its gaps are usually too narrow, and its spin splittings have had only one test against measurement (Sakano et al., arXiv:1205.3005)."}, "notes": ["The bands, and so the gap, were made self-consistent with spin–orbit coupling, with no atom moved.", "The crystal has an inversion, which with time reversal keeps every level twofold, so no band's spins are split.", "Coordinates of k are in the reciprocal axes of the conventional cell.", "The remaining notes are on the crystal's structure and ground state.", "The gap of a halide in r²SCAN is typically 25 to 35% too narrow, by our tests."], "values": {"r²SCAN_gap_without_the_coupling_eV": 6.76, "r²SCAN_gap_with_the_coupling_eV": 6.76, "valence_top_at": "zone-boundary point k = (0, 0, 0.5)", "conduction_bottom_at": "Γ", "valence_spin_splitting_meV": 0, "valence_spin_splitting_coefficient_α_eV_Å": 0, "conduction_spin_splitting_meV": 0, "conduction_spin_splitting_coefficient_α_eV_Å": 0}, "structure": {"cell": {"a": 6.427, "b": 10.79, "c": 3.814}, "sites": [["K", "4g", 0.0594, 0.3183, 0], ["Sr", "2b", 0, 0, 0.5], ["F", "4g", 0.2246, 0.0421, 0], ["F", "4h", 0.1541, 0.7988, 0.5]], "relaxed_in": "r²SCAN", "starting_structure": "a calculated one from the Alexandria database"}, "ground_state": {"method": "r²SCAN", "program": "dft", "energy_above_hull_meV_per_atom": 42, "magnetic_order": "none"}, "notes_on_the_results": {"notes": ["Without the coupling, neither edge is a threefold level that lies clear of the other bands, so no split-off energy is given."]}, "run_times": {"this_property": ["r²SCAN+SOC single point with band energies (14 atoms, 36 k-points, with a search for the band edges over many further k-points): 13 s on 16 vCPUs (Intel Xeon)."]}}